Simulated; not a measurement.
{"material": "ZrO2 with Ca on 6.25% of the cation sites and Nb on 12.5% of the cation sites, stress-free", "series": ["Fluorite oxides with 2 Ca on cation sites and 4 Nb on cation sites, in a cell of 32 formula units, stress-free: the host changes", "ZrO2 with 2 X on cation sites and 4 Nb on cation sites, in a cell of 32 formula units, stress-free: the element X changes", "ZrO2 with n Ca on cation sites and 2n Nb on cation sites, in a cell of 32 formula units, stress-free: the number n changes"], "method": "Plane-wave PAW DFT in our DFT code, with static nuclei, in a neutral periodic cell of 32 formula units, Zr26Nb4Ca2O64. Structures were searched with the learned potential PET-MAD, which also proposed the steps, and relaxed on r²SCAN+rVV10's forces at the k-point (¼, ¼, ¼). Values in r²SCAN, PBEsol and LDA are each relaxed again in that functional, on its own lattice, and HSE06's are single points on the r²SCAN+rVV10 structures. Energies, gaps and charges are taken on four k-points that include Γ, after a search for lower electronic states, which also tries spin in the main method, and in the others if the gap is narrow. A gap is between the last filled and the first empty level there, a defect's included. The smooth cutoff is centred at 570 eV, or 510 eV in HSE06. The cell's edges are free and its angles held. The polar phase's long axis is a, its polar and spacer layers alternate along b, and its polar axis is c. Space groups are those of the pure oxides. The starting state was tested for a plateau by relaxing its atoms further, towards 0.001 eV/Å, and then its cell if they moved, and any fall of over 0.5 meV per formula unit was kept. The reversed states and any minimum on a route weren't tested so. The cations are in one fixed quasi-random arrangement. Coordinations are Hoppe's effective ones, with their weighted bond lengths. The dopants' and vacancies' sites aren't searched again in the reversed state, so it can differ in energy. Uniform reversal is a climbing elastic band on which the rows of anions along c are held in step, as is the ions' net shift along a and b. The atoms are otherwise free. A barrier is its top over the starting state. That top wasn't tested for a second unstable direction, so a lower way may lie beside it. The polarisation is half the charge that a reversal moves along c, by Berry phases. Those phases, and the images' and the reversed state's energies, are at (¼, ¼, ¼). The steepest slope is the field along c at which the band's own path would run downhill throughout. Nothing is relaxed in a field, so it only estimates the intrinsic coercive field. Real films switch by nuclei and moving walls, at lower fields. The free path holds no atoms, and its barrier depends on the cell's size. It was searched with PET-MAD, on which its way between the saddles rests. The other methods have only the saddle that is highest in the main one.", "known_errors": ["The checks against measurements give mean differences, for r²SCAN+rVV10 unless another method is named. Our marks were set beforehand. A value's is in brackets, and changes between compositions or stresses have to be within 50% of their size, with 80% going the right way.", "The polarisation by the tetragonal route, against spontaneous ones inferred from Y-doped HfO2 films: 12% off on 3 values (mark 20%). This met our marks.", "That polarisation, against √3 times the remanent one of (111) HfO2 films with Ce, Y or Zr: 2.1 times as large on 5 values (mark 20%); the changes are 46% off; 2 of 2 go the right way. This missed our marks. A remanent value counts only the part of a film that is polar and switches.", "The steepest slope of a uniform reversal's energy against its polarisation, on the route where it's least, against the coercive fields along c of (111) HfO2 films with Ce, Y or Zr: 7.7 times as large on 5 values (mark 50%). This missed our marks. Films switch by nuclei and moving walls.", "Barriers have no measured values. Other dopants weren't checked, nor the effects of vacancies or strain.", "VASP's r²SCAN+rVV10 differs by 4% on 22 barriers (of 74 meV per formula unit on average).", "In undoped crystals, on 24 barriers (of 106 meV per formula unit on average), the differences from the RPA are 5% for r²SCAN+rVV10, 7% for r²SCAN, 5% for PBEsol, 9% for LDA and 12% for HSE06.", "The free path is searched twice, the second time harder, and the lower sound one is kept. ", "Our DFT code warns that the Berry phases' mesh is coarse, but 2×2×4 k-points changed 15 polarisations by 0.3% at most.", "Another quasi-random arrangement of the dopants changed 48 uniform barriers by 11% on average, and 37 meV per formula unit at most."], "starting_state": {"r²SCAN+rVV10": {"a_b_c_A": [5.268, 5.052, 5.096], "volume_per_cation_site_A3": 33.9, "by_element": {"Nb": {"coordination": 6.3, "bond_A": 2.037, "bader_charge_e": 2.87}, "Zr": {"coordination": 6.6, "bond_A": 2.141, "bader_charge_e": 2.69}, "Ca": {"coordination": 6.8, "bond_A": 2.301, "bader_charge_e": 1.58}, "O": {"coordination": 3.3, "bond_A": 2.128, "bader_charge_e": -1.32}}, "mean_anion_shifts_from_fluorite_A": {"tetragonal_along_a": 0.355, "polar_along_c": 0.269, "antipolar_along_c": 0.263}}, "gap_eV": {"r²SCAN+rVV10": 3.52, "HSE06": 4.6}}, "uniform_reversal": {"by the tetragonal structure": {"motion": "The threefold oxygens go back through their fluorite sites, and the same layers end polar.", "barrier_meV_per_formula_unit": {"r²SCAN+rVV10": 30.5, "r²SCAN": 31.3, "PBEsol": 31.9, "LDA": 30.8, "HSE06": 27.9}, "polarisation_uC_per_cm2": {"r²SCAN+rVV10": 52.1, "r²SCAN": 49.4, "PBEsol": 52.8, "LDA": 55.1}, "steepest_slope_as_a_field_there_and_back_MV_per_cm": {"r²SCAN+rVV10": [8.9, 8.5], "r²SCAN": [9.0, 9.2], "PBEsol": [9.4, 8.7], "LDA": [8.8, 11.6]}, "reversed_state's_energy_meV_per_formula_unit": {"r²SCAN+rVV10": -14.4, "r²SCAN": -14.1, "PBEsol": -13.1, "LDA": -12.4}, "r²SCAN+rVV10": {"tetragonal_minimum": "yes", "anions'_mean_travel_against_the_cations_A": 0.558, "effective_charge_of_an_anion_over_that_travel_e": -1.98, "images": {"charge_switched_uC_per_cm2": [0.0, 7.1, 14.2, 20.8, 26.1, 38.4, 50.7, 61.6, 70.3, 80.3, 88.4, 96.2, 104.1], "energy_meV_per_formula_unit": [0.0, 6.5, 19.7, 28.5, 30.5, 22.9, 15.0, 19.4, 22.6, 17.5, 4.4, -8.5, -14.4], "largest_force_left_eV_per_A": 0.04}}, "top": {"r²SCAN+rVV10": {"a_b_c_A": [5.257, 5.083, 5.097], "volume_per_cation_site_A3": 34.05, "by_element": {"Nb": {"coordination": 5.3, "bond_A": 1.986, "bader_charge_e": 2.86}, "Zr": {"coordination": 6.3, "bond_A": 2.133, "bader_charge_e": 2.69}, "Ca": {"coordination": 7.2, "bond_A": 2.324, "bader_charge_e": 1.59}, "O": {"coordination": 3.0, "bond_A": 2.115, "bader_charge_e": -1.32}}, "mean_anion_shifts_from_fluorite_A": {"tetragonal_along_a": 0.316, "polar_along_c": 0.123, "antipolar_along_c": 0.092}}, "gap_eV": {"r²SCAN+rVV10": 3.55, "HSE06": 4.63}}}, "with the layers changing roles": {"motion": "The spacer layers turn polar as the polar ones turn into spacers. Halfway is the Pbcn structure, or the tetragonal one where the antipolar shift vanishes.", "barrier_meV_per_formula_unit": {"r²SCAN+rVV10": 37.8, "r²SCAN": 35.4, "PBEsol": 38.0, "LDA": 36.5, "HSE06": 36.6}, "polarisation_uC_per_cm2": {"r²SCAN+rVV10": 52.3, "r²SCAN": 49.8, "PBEsol": 52.9, "LDA": 55.2}, "steepest_slope_as_a_field_there_and_back_MV_per_cm": {"r²SCAN+rVV10": [7.6, 8.2], "r²SCAN": [7.3, 7.4], "PBEsol": [8.0, 9.0], "LDA": [8.0, 8.9]}, "reversed_state's_energy_meV_per_formula_unit": {"r²SCAN+rVV10": 4.9, "r²SCAN": 5.2, "PBEsol": 4.6, "LDA": 5.2}, "antipolar_shift_near_halfway_A": {"r²SCAN+rVV10": 0.01, "r²SCAN": 0.01, "PBEsol": 0.01, "LDA": 0.01}, "r²SCAN+rVV10": {"anions'_mean_travel_against_the_cations_A": 0.555, "effective_charge_of_an_anion_over_that_travel_e": -1.99, "images": {"charge_switched_uC_per_cm2": [0.0, 8.6, 18.1, 29.7, 37.6, 48.6, 61.3, 73.6, 83.7, 89.8, 95.8, 100.9, 104.7], "energy_meV_per_formula_unit": [0.0, 7.8, 22.4, 29.6, 29.7, 27.2, 34.5, 37.9, 32.1, 23.0, 12.7, 6.4, 4.9], "largest_force_left_eV_per_A": 0.07}}, "top": {"r²SCAN+rVV10": {"a_b_c_A": [5.26, 5.082, 5.091], "volume_per_cation_site_A3": 34.02, "by_element": {"Nb": {"coordination": 5.7, "bond_A": 2.009, "bader_charge_e": 2.88}, "Zr": {"coordination": 6.2, "bond_A": 2.13, "bader_charge_e": 2.69}, "Ca": {"coordination": 7.2, "bond_A": 2.322, "bader_charge_e": 1.59}, "O": {"coordination": 3.0, "bond_A": 2.117, "bader_charge_e": -1.32}}, "mean_anion_shifts_from_fluorite_A": {"tetragonal_along_a": 0.317, "polar_along_c": -0.112, "antipolar_along_c": 0.096}}, "gap_eV": {"r²SCAN+rVV10": 3.45, "HSE06": 4.54}}}, "across the cation planes": {"motion": "The threefold oxygens go on through a plane of cations, by the Pbcm structure. That moves charge the opposite way to the other two routes.", "barrier_meV_per_formula_unit": {"r²SCAN+rVV10": 122.1, "r²SCAN": 133.5, "PBEsol": 123.7, "LDA": 122.2, "HSE06": 150.7}, "polarisation_uC_per_cm2": {"r²SCAN+rVV10": 68.3, "r²SCAN": 70.2, "PBEsol": 68.3, "LDA": 67.9}, "steepest_slope_as_a_field_there_and_back_MV_per_cm": {"r²SCAN+rVV10": [13.6, 16.4], "r²SCAN": [14.4, 17.6], "PBEsol": [14.4, 17.8], "LDA": [15.0, 17.1]}, "reversed_state's_energy_meV_per_formula_unit": {"r²SCAN+rVV10": 3.6, "r²SCAN": 3.9, "PBEsol": 3.4, "LDA": 4.1}, "r²SCAN+rVV10": {"anions'_mean_travel_against_the_cations_A": 0.718, "effective_charge_of_an_anion_over_that_travel_e": -2.02, "images": {"charge_switched_uC_per_cm2": [0.0, 8.0, 18.2, 32.2, 50.0, 69.4, 88.3, 104.6, 118.1, 128.7, 136.7], "energy_meV_per_formula_unit": [0.0, 6.0, 26.0, 65.5, 105.8, 122.0, 112.6, 82.4, 36.7, 10.7, 3.6], "largest_force_left_eV_per_A": 0.05}}, "top": {"r²SCAN+rVV10": {"a_b_c_A": [5.3, 4.968, 5.043], "volume_per_cation_site_A3": 33.19, "by_element": {"Nb": {"coordination": 5.8, "bond_A": 2.008, "bader_charge_e": 2.85}, "Zr": {"coordination": 6.2, "bond_A": 2.132, "bader_charge_e": 2.67}, "Ca": {"coordination": 6.3, "bond_A": 2.312, "bader_charge_e": 1.58}, "O": {"coordination": 3.0, "bond_A": 2.105, "bader_charge_e": -1.31}}, "mean_anion_shifts_from_fluorite_A": {"tetragonal_along_a": 0.368, "polar_along_c": 0.634, "antipolar_along_c": 0.636}}, "gap_eV": {"r²SCAN+rVV10": 3.28, "HSE06": 4.3}}}}, "easiest_uniform_route": {"r²SCAN+rVV10": "by the tetragonal structure", "r²SCAN": "by the tetragonal structure", "PBEsol": "by the tetragonal structure", "LDA": "by the tetragonal structure", "HSE06": "by the tetragonal structure"}, "lowest_free_path_found": {"search": "PET-MAD relaxed 14 paths, towards 3 reversed states. The one that was kept, by its r²SCAN+rVV10 top, began as the route by the tetragonal structure, taken as a moving front. It has 2 high summits in PET-MAD, of which r²SCAN+rVV10 refined 1.", "barrier_meV_per_formula_unit": {"r²SCAN+rVV10": 19.8, "r²SCAN": 19.5, "PBEsol": 20.9, "HSE06": 18.7}, "r²SCAN+rVV10": {"barrier_eV_per_cell": 0.63, "barrier_over_the_lowest_uniform_one": 0.65, "rows_of_oxygen_at_the_top": {"under a fifth of the way": 3, "on their way": 5, "over four fifths of the way": 0}}, "top": {"r²SCAN+rVV10": {"a_b_c_A": [5.24, 5.08, 5.099], "volume_per_cation_site_A3": 33.93, "by_element": {"Nb": {"coordination": 5.6, "bond_A": 1.995, "bader_charge_e": 2.87}, "Zr": {"coordination": 6.4, "bond_A": 2.14, "bader_charge_e": 2.69}, "Ca": {"coordination": 7.5, "bond_A": 2.339, "bader_charge_e": 1.59}, "O": {"coordination": 3.1, "bond_A": 2.122, "bader_charge_e": -1.32}}, "mean_anion_shifts_from_fluorite_A": {"tetragonal_along_a": 0.307, "polar_along_c": 0.115, "antipolar_along_c": 0.069}}, "gap_eV": {"r²SCAN+rVV10": 3.56, "HSE06": 4.65}}}, "changes": {"from": "ZrO2, stress-free", "the barrier to uniform reversal by the tetragonal structure, in meV per formula unit": {"r²SCAN+rVV10": -11.7, "r²SCAN": -9.5, "PBEsol": -9.6, "LDA": -8.2, "HSE06": -13.2, "methods_agree_on_the_sign": "yes"}, "the barrier to uniform reversal with the layers changing roles, in meV per formula unit": "Not compared, as the two cases' bands pass by different structures halfway.", "the barrier to uniform reversal across the cation planes, in meV per formula unit": {"r²SCAN+rVV10": -7.0, "r²SCAN": -8.9, "PBEsol": -11.1, "LDA": -8.5, "HSE06": -13.1, "methods_agree_on_the_sign": "yes"}, "the barrier on the lowest free path found, in meV per formula unit": {"r²SCAN+rVV10": -22.4, "r²SCAN": -21.3, "PBEsol": -20.7, "HSE06": -22.2, "methods_agree_on_the_sign": "yes among these, but there is no value in LDA", "note": "The two paths differ in kind, as only one has its rows in step at its top."}, "the polarisation that reverses by the tetragonal structure, in μC/cm²": {"r²SCAN+rVV10": -1.6, "r²SCAN": -2.3, "PBEsol": -1.7, "LDA": -1.3, "methods_agree_on_the_sign": "yes"}, "the polarisation that reverses across the cation planes, in μC/cm²": {"r²SCAN+rVV10": 1.8, "r²SCAN": 2.4, "PBEsol": 2.1, "LDA": 1.8, "methods_agree_on_the_sign": "yes"}}, "r²SCAN+rVV10_structure_at_the_top_by_the_tetragonal_structure": {"cell_A": [[10.514, 0.0, 0.0], [0.0, 10.165, 0.0], [0.0, 0.0, 10.194]], "fractional_positions": {"Nb": "0.0126 0.0025 0.0110; 0.5056 0.5088 0.5110; 0.4920 0.7438 0.7606; 0.7466 0.4946 0.2522", "Zr": "0.0087 0.0011 0.5031; 0.0034 0.2453 0.2581; 0.9838 0.2459 0.7592; 0.0102 0.5013 0.0104; 0.0085 0.4968 0.5063; 0.9937 0.7421 0.2567; 0.9919 0.7431 0.7562; 0.2549 0.0078 0.2577; 0.2440 0.0002 0.7564; 0.2640 0.2538 0.0174; 0.2524 0.2433 0.5088; 0.2397 0.4953 0.7656; 0.2558 0.7459 0.0134; 0.2462 0.7489 0.5071; 0.5054 0.0047 0.0146; 0.5081 0.0092 0.5027; 0.4840 0.2453 0.7545; 0.4933 0.4963 0.0152; 0.4935 0.7489 0.2676; 0.7402 0.9997 0.2597; 0.7366 0.0078 0.7585; 0.7483 0.2515 0.0051; 0.7613 0.2390 0.5001; 0.7437 0.5014 0.7624; 0.7516 0.7507 0.0166; 0.7605 0.7417 0.5116", "Ca": "0.2477 0.5062 0.2648; 0.4997 0.2558 0.2613", "O": "0.1507 0.1333 0.1335; 0.1102 0.1259 0.3820; 0.1408 0.1306 0.6364; 0.0899 0.1194 0.8850; 0.0917 0.3816 0.1483; 0.1513 0.3767 0.4133; 0.0760 0.3926 0.6652; 0.1540 0.3796 0.9050; 0.1336 0.6462 0.1302; 0.0977 0.6347 0.3918; 0.1497 0.6286 0.6371; 0.0990 0.6268 0.8815; 0.0857 0.8982 0.1502; 0.1585 0.8849 0.3943; 0.0881 0.8835 0.6497; 0.1695 0.8893 0.9065; 0.3924 0.1157 0.1288; 0.3585 0.1255 0.3879; 0.3930 0.1065 0.6353; 0.3461 0.1254 0.8787; 0.3608 0.3770 0.1310; 0.4131 0.3819 0.4275; 0.3240 0.3477 0.6634; 0.4041 0.3739 0.8900; 0.4041 0.6318 0.1364; 0.3657 0.6322 0.4055; 0.4093 0.6050 0.6515; 0.3478 0.6238 0.8859; 0.3430 0.8690 0.1441; 0.4055 0.8805 0.3927; 0.3354 0.8456 0.6588; 0.4238 0.8650 0.8913; 0.6558 0.1254 0.1303; 0.6208 0.1282 0.3914; 0.6401 0.1381 0.6378; 0.5946 0.1397 0.8885; 0.6129 0.4017 0.1457; 0.6690 0.3991 0.4022; 0.5771 0.3996 0.6499; 0.6520 0.3938 0.9011; 0.6578 0.6395 0.1641; 0.6017 0.6346 0.4076; 0.6475 0.6447 0.6560; 0.5901 0.6506 0.9014; 0.5906 0.8853 0.1566; 0.6597 0.8830 0.4101; 0.5747 0.8870 0.6671; 0.6755 0.9017 0.9170; 0.9077 0.1153 0.1213; 0.8641 0.1099 0.3756; 0.8917 0.1159 0.6270; 0.8436 0.1277 0.8767; 0.8410 0.3575 0.1641; 0.9113 0.3521 0.4077; 0.8272 0.3567 0.6570; 0.9010 0.3704 0.9043; 0.8919 0.6053 0.1390; 0.8475 0.6080 0.3812; 0.8962 0.6156 0.6329; 0.8462 0.6302 0.8844; 0.8406 0.8553 0.1651; 0.9128 0.8503 0.4160; 0.8318 0.8583 0.6672; 0.9256 0.8694 0.9175"}}, "notes_on_the_results": {"doubts": ["In LDA no saddle was found near the free path's top, so it has no value there."]}, "run_times": ["tighter r²SCAN+rVV10 relaxations of the phases in our DFT code, 12 runs (96 atoms): 45 to 72 s each on 8 vCPUs (AMD EPYC 9755).", "one route's r²SCAN+rVV10 relaxations and elastic bands in our DFT code, with starts and steps from PET-MAD, 3 runs (96 atoms): 917 to 2,384 s each on 8 vCPUs (AMD EPYC 9755, Intel Xeon Platinum 8488C).", "a search for paths with PET-MAD, and its r²SCAN+rVV10 saddles in our DFT code, 2 runs (96 atoms): 1,059 to 1,720 s each on 16 vCPUs (AMD EPYC 9755).", "r²SCAN+rVV10 single points in our DFT code, with a search for lower electronic states and Bader charges (96 atoms): 1,920 s on 8 vCPUs (AMD EPYC 9755).", "the phases, bands and saddle relaxed again in r²SCAN, in our DFT code, with steps from PET-MAD (96 atoms): 1,699 s on 8 vCPUs (AMD EPYC 9755).", "tighter r²SCAN relaxations of the phases in our DFT code (96 atoms): 254 s on 8 vCPUs (AMD EPYC 9755).", "r²SCAN single points in our DFT code, with a search for lower electronic states (96 atoms): 785 s on 8 vCPUs (AMD EPYC 9755).", "the phases, bands and saddle relaxed again in PBEsol, in our DFT code, with steps from PET-MAD (96 atoms): 1,380 s on 8 vCPUs (AMD EPYC 9755).", "tighter PBEsol relaxations of the phases in our DFT code (96 atoms): 215 s on 8 vCPUs (AMD EPYC 9755).", "PBEsol single points in our DFT code, with a search for lower electronic states (96 atoms): 210 s on 8 vCPUs (AMD EPYC 9755).", "the phases, bands and saddle relaxed again in LDA, in our DFT code, with steps from PET-MAD (96 atoms): 1,550 s on 8 vCPUs (AMD EPYC 9755).", "tighter LDA relaxations of the phases in our DFT code (96 atoms): 171 s on 8 vCPUs (AMD EPYC 9755).", "LDA single points in our DFT code, with a search for lower electronic states (96 atoms): 126 s on 8 vCPUs (AMD EPYC 9755).", "HSE06 single points in our DFT code, with a search for lower electronic states (96 atoms): 56 s on one H100.", "r²SCAN+rVV10 single points in our DFT code, with a search for lower electronic states and Berry phases (96 atoms): 3,769 s on 8 vCPUs (Intel Xeon Platinum 8488C).", "r²SCAN single points in our DFT code, with a search for lower electronic states and Berry phases (96 atoms): 1,949 s on 8 vCPUs (AMD EPYC 9755).", "PBEsol single points in our DFT code, with a search for lower electronic states and Berry phases (96 atoms): 560 s on 8 vCPUs (AMD EPYC 9755).", "LDA single points in our DFT code, with a search for lower electronic states and Berry phases (96 atoms): 506 s on 8 vCPUs (AMD EPYC 9755).", "r²SCAN+rVV10 single points in our DFT code, with a search for lower electronic states, 2 runs (96 atoms): 186 to 231 s each on 8 vCPUs (AMD EPYC 9755)."]}